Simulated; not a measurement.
{"formula": "Ba2Sr6PdPt", "space_group": "Fm-3m", "property": "magnetic moments under pressure", "method": {"name": "r²SCAN, from cells of slightly less and more volume with the shape and atoms relaxed, at 0 K", "program": "dft", "known_error": "In our tests of r²SCAN on three strongly magnetic metals, the net moment's fall with pressure was within 12% of the measured one in two of them, but three times too small in YFe₂, and in 29 crystals whose d ln m/d ln V was 1 or more, another meta-GGA found no magnetic order in half, and typically differed by a factor of two in the rest."}, "notes": ["The values leave out spin–orbit coupling."], "caution": "The crystal's structure or ground state is in some doubt; see the notes after the results.", "values": {"log_moment_slope_with_log_volume": 2.34, "hydrostatic_bulk_modulus_GPa": 20.1}, "structure": {"cell": {"a": 12.258}, "sites": [["Ba", "8c", 0.25, 0.25, 0.25], ["Sr", "24e", 0.2524, 0, 0], ["Pd", "4a", 0, 0, 0], ["Pt", "4b", 0.5, 0.5, 0.5]], "relaxed_in": "r²SCAN", "starting_structure": "a calculated one from the Alexandria database"}, "ground_state": {"method": "r²SCAN", "program": "dft", "energy_above_hull_meV_per_atom": 31, "magnetic_order": "ferromagnetic"}, "notes_on_the_results": {"notes": ["With 2% less and more volume (steps of 0.02 in ln V), and the shape and atoms relaxed, in the same magnetic order, the pressure changes by +0.42 and −0.39 GPa, which is a bulk modulus of 20.1 GPa.", "The integral of the spin density's size, which is 0.12 μB per atom, changes by −4.99% when squeezed and by +4.38% when stretched, so d ln m/d ln V is 2.34. The net moment changes by −0.007 and +0.003 μB per formula unit.", "The remaining notes are on the crystal's structure and ground state.", "DFT often gives a metal weak moments that the real one lacks, so this one's may not be real."]}, "run_times": {"this_property": ["r²SCAN relaxation in a fixed cell, 3 runs (10 atoms, 6×6×6 k-mesh, spin-polarised): from 25 s to 41 s (both of those: 3 steps) on 16 vCPUs (Intel Xeon), summing to 93 s."]}}